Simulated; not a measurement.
{"formula": "PbMn2Br6", "space_group": "C2/m", "property": "electric field gradients and quadrupole couplings", "method": {"name": "r²SCAN+U+rVV10 (U = 1.7 eV on Mn)", "program": "dft", "known_error": "In our tests on 74 crystals, none a known magnet or with a U, 83 quadrupole couplings lay typically 10% from the measured ones, but small ones can be far off, and in four salts with nearly degenerate d orbitals Fe's Mössbauer splittings were mostly 1.6 to 3 times too large."}, "notes": ["The gradients are for atoms at rest. Vzz is the tensor's principal value of largest size. A coupling is the size of eQVzz/h, for the isotope's tabulated quadrupole moment Q (Stone, IAEA, INDC(NDS)-0833, 2021). A site's number counts its element's sites in the structure's order.", "Spin–orbit coupling is left out, which can move the gradients at and beside Pb. In our tests it moved some heavy elements' by next to nothing, and Bi's in Bi₂Se₃ by over half.", "We haven't compared a gradient at Pb with measurement, so the known error doesn't cover it.", "The gradients are those of the magnetic state, whose order, uneven filling of the orbitals or slight distortion can give a site a gradient or an asymmetry that the structure's symmetry forbids. Where it makes a site's atoms differ, the largest is given. An NQR line leaves out the hyperfine field of that order, which would split it.", "The remaining notes are on the crystal's structure and ground state.", "In our tests on five chlorides and bromides, the gap in r²SCAN with a U was up to 1.5 eV too narrow.", "With spin–orbit coupling a gap in r²SCAN+U+rVV10 is usually too narrow, so it needn't be nearer the real one than the gap without.", "r²SCAN+U+rVV10 can choose the wrong magnetic order, or give one to a crystal that really has none."], "caution": "Some of these results are doubtful; see the notes after them.", "structure": {"cell": {"a": 16.864, "b": 3.991, "c": 8.116, "beta": 99.77}, "sites": [["Pb", "2a", 0, 0, 0], ["Mn", "4i", 0.3292, 0, 0.6557], ["Br", "4i", 0.1681, 0, 0.5731], ["Br", "4i", 0.1797, 0, 0.119], ["Br", "4i", 0.491, 0, 0.7213]], "relaxed_in": "r²SCAN+U+rVV10 (U = 1.7 eV on Mn)", "starting_structure": "a calculated one from the Alexandria database"}, "values": {"sites": {"Pb": {"Vzz_1e21_V_per_m2": -7.74, "asymmetry": 0.99}, "Mn": {"Vzz_1e21_V_per_m2": 0.92, "asymmetry": 0.79, "isotope": "55Mn", "quadrupole_coupling_size_MHz": 7.35, "highest_NQR_line_MHz": 2.01}, "Br1": {"Vzz_1e21_V_per_m2": -4.37, "asymmetry": 0.32, "Vzz_axis": "at 64° to its shortest bond (to Mn)", "isotope": "79Br", "quadrupole_coupling_size_MHz": 32.6, "highest_NQR_line_MHz": 16.6}, "Br2": {"Vzz_1e21_V_per_m2": -5.64, "asymmetry": 0.44, "Vzz_axis": "at 58° to its shortest bond (to Mn)", "isotope": "79Br", "quadrupole_coupling_size_MHz": 42.1, "highest_NQR_line_MHz": 21.7}, "Br3": {"Vzz_1e21_V_per_m2": 6.4, "asymmetry": 0.65, "Vzz_axis": "at 50° to its shortest bond (to Mn)", "isotope": "79Br", "quadrupole_coupling_size_MHz": 47.8, "highest_NQR_line_MHz": 25.5}}}, "ground_state": {"method": "r²SCAN+U+rVV10", "program": "dft", "energy_above_hull_meV_per_atom": 31, "magnetic_order": "antiferromagnetic"}, "notes_on_the_results": {"notes": ["By Löwdin's projections, Br1's p orbital along the axis of Vzz holds 1.88 electrons, and the two across it 1.85 each on average; Br2's p orbital along the axis of Vzz holds 1.87 electrons, and the two across it 1.83 each on average; Br3's p orbital along the axis of Vzz holds 1.77 electrons, and the two across it 1.83 each on average. These counts move charge from anions to cations, so they compare only between sites with like neighbours, and to about 0.03 electron. In our tests an imbalance of under 0.2 electron followed the gradient poorly.", "Where the asymmetry is near 1, Vzz's sign and axis say little."]}, "run_times": {"this_property": ["r²SCAN+U+rVV10 single point with electric field gradients (18 atoms, 80 k-points, spin-polarised): 50 s on 16 vCPUs (Intel Xeon).", "r²SCAN+U+rVV10 single point (18 atoms, 80 k-points, spin-polarised): 60 s on 16 vCPUs (Intel Xeon).", "Together these used 29 vCPU-minutes."]}}